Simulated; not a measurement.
{"material": "amorphous SiO₂/largely crystalline HfO₂ with an oxide layer of 75% Be and 25% Ta", "family": "dipole layers between amorphous silica and largely crystalline hafnia", "design": {"dopant": "Be", "codopant": "Ta", "share": 25}, "added_cations_1e14_per_cm2": {"Be": 5.44, "Ta": 1.81}, "method": "Learned potentials made this structure. NEP89 quenched the two films, and PET-MAD relaxed them, and then, with every mass set to 25 u, melted the middle of the stack at 5000 K, held it at 3200 K for 4.5 ps, cooled it to 1400 K in 9 ps and then to 100 K, and relaxed it. r²SCAN at 500 eV (PAW, Γ point, dipole correction) then relaxed it for up to 12 steps, towards 0.12 eV/Å. Atoms tagged 0 stayed where the potentials put them, and those tagged 2 moved as one body. The undoped stacks' and crystalline oxides' values were calculated beforehand in the DFT code, with the same PAW files. A threshold shift is the vacuum step of a blank, which is the same stack with a layer of HfO₂, less this stack's.", "check_against_measurements": "This method missed its check: for six elements, differences between mean shifts were 0.32 V off, where 0.25 was allowed and predicting no change gives 0.44. That supports a large change's direction, and not its size. The other quantities are unchecked. No measured shift was compared for Be.", "limits": "There is no silicon channel, gate metal or fixed charge, and the layer was put at the interface by hand. The potentials have no explicit long-range electrostatics. PET-MAD's energies favour large dipoles more than r²SCAN's do, so it probably exaggerates differences between layers. The slab's free faces can set its gap. The melt's height is fixed by an assumed volume for each oxide, which the added thickness mostly repeats.", "note": "This is one small glass. Its step scatters from glass to glass by 0.6 to 1.2 V, depending on the layer, so only the mean of many is a prediction. A state's shares are as the DFT code divides it among the atoms, and another division would give other shares.", "zero_of_the_shifts": "The blank only adds HfO₂ to HfO₂, which should shift nothing, yet its vacuum step lies 0.26 ± 0.05 V from that of the stack with no layer, for an unknown cause. So the zero of these shifts is unsure by about that much, and those from the blank were mostly more negative than the measured ones.", "threshold_shift_of_all_cells_V": {"mean": 0.172, "standard_error": 0.075, "cells": 128, "mean_from_the_stack_with_no_layer": 0.437}, "r2SCAN": {"vacuum_step_hafnia_less_silica_eV": -0.398, "slab_gap_eV": 2.904, "highest_filled_state_shares": {"O": 0.91, "Si": 0.01, "Hf": 0.01, "Ta": 0.0, "Be": 0.07}, "lowest_empty_state_shares": {"O": 0.34, "Si": 0.01, "Hf": 0.04, "Ta": 0.59, "Be": 0.02}, "threshold_shift_V": -1.546, "largest_force_left_eV_per_angstrom": 0.072, "dopants": {"Be": {"effective_coordination_number": 2.8, "oxygen_bond_angstrom": 1.541, "share_of_its_oxygens_on_Si": 0.29, "share_of_its_oxygens_on_Hf": 0.59}, "Ta": {"effective_coordination_number": 4.93, "oxygen_bond_angstrom": 1.939, "share_of_its_oxygens_on_Si": 0.33, "share_of_its_oxygens_on_Hf": 0.44}}, "Si_O_Si_bridges": 43, "oxygens_on_one_Si": 9, "O_O_bonds": 0}, "structure_from_the_learned_potentials": {"cell_angstrom": [10.5, 10.5, 28.0], "elements": "O O O O O Si Si O Si Si Si Si O O O O O O Si O O O Si O Si Si O Si Si O O O O O O Si O O O O Si O O O O Si Si Si O O O Si Si Si O O O O O O O Si O O O Si O O Si Si O O Hf Hf O Hf Hf O Hf O O O O O Hf O O O O Hf O O Hf Hf Hf Hf Hf O Hf O O Hf Hf O O O O O O O O Hf O O Hf O Hf O O O O O Hf O O Hf O O O O O Hf O O O O Hf O Hf O O O Hf O Ta O Be O O O O Ta O Be Be O O O Be Be O Be O", "tags": "1110001010101101001111000100110001011100111010110101001111011100011100002121211222111211111221211111222121112222222222212111111221222111211212221111111111111111111", "positions_angstrom": [[7.445, 0.294, 10.128], [1.141, 7.864, 9.737], [1.642, 10.136, 10.905], [3.056, 2.138, 5.253], [9.836, 2.84, 7.546], [6.588, 8.017, 8.503], [0.519, 9.021, 10.901], [6.633, 6.939, 7.299], [2.848, 8.233, 9.3], [5.746, 5.693, 6.811], [5.618, 4.031, 10.979], [9.728, 3.36, 5.992], [9.624, 9.455, 10.306], [10.422, 3.2, 14.153], [7.892, 8.933, 8.348], [3.0, 1.846, 11.368], [4.562, 0.267, 6.42], [6.863, 2.815, 7.486], [7.649, 6.275, 10.695], [0.574, 1.443, 12.402], [5.412, 3.061, 12.241], [6.603, 7.251, 9.912], [1.737, 2.535, 6.087], [1.404, 1.349, 7.163], [3.181, 6.99, 6.666], [0.178, 6.31, 9.853], [0.522, 5.616, 8.495], [4.098, 9.515, 7.287], [6.884, 7.805, 12.944], [3.972, 1.827, 13.877], [2.936, 9.624, 8.439], [5.341, 8.984, 8.176], [10.031, 4.957, 6.117], [9.372, 0.852, 14.522], [1.696, 6.51, 6.265], [1.496, 1.278, 11.087], [3.637, 8.93, 13.392], [3.674, 8.301, 10.658], [3.284, 7.019, 8.301], [5.412, 4.876, 8.172], [4.402, 1.78, 12.302], [0.7, 1.702, 9.678], [7.072, 4.773, 10.767], [1.871, 3.975, 6.855], [4.416, 5.086, 10.993], [6.883, 3.196, 5.891], [1.167, 6.636, 12.526], [0.216, 1.539, 14.022], [3.531, 8.483, 6.164], [0.759, 5.713, 11.225], [0.426, 2.668, 5.131], [3.944, 7.925, 12.223], [5.512, 3.273, 8.286], [0.095, 1.511, 8.118], [9.094, 6.451, 9.917], [0.522, 8.112, 12.23], [2.82, 6.665, 12.399], [2.022, 4.202, 15.541], [6.562, 4.777, 5.762], [7.733, 1.324, 12.542], [7.092, 9.264, 12.318], [8.574, 10.101, 9.21], [9.449, 0.382, 8.021], [4.343, 6.039, 6.086], [8.344, 2.953, 5.284], [6.913, 0.281, 11.729], [5.523, 2.889, 9.808], [7.93, 6.81, 12.178], [0.892, 5.282, 6.957], [4.426, 1.811, 6.044], [4.299, 2.592, 7.467], [5.72, 2.302, 5.196], [7.269, 1.797, 22.439], [1.873, 0.564, 16.8], [2.017, 0.653, 22.858], [0.352, 8.133, 18.762], [3.769, 1.804, 22.438], [5.574, 9.49, 19.117], [9.022, 0.32, 17.604], [2.014, 5.907, 22.866], [0.266, 3.057, 20.86], [9.016, 8.347, 22.808], [7.304, 6.749, 17.018], [5.522, 6.965, 18.966], [3.662, 2.912, 18.625], [5.521, 0.653, 22.862], [3.622, 4.783, 17.687], [5.386, 7.269, 12.486], [5.351, 1.777, 18.668], [7.221, 2.847, 18.745], [7.353, 1.471, 17.21], [0.264, 5.582, 21.052], [3.764, 7.057, 22.436], [3.961, 8.818, 15.409], [9.017, 9.715, 21.33], [5.489, 5.564, 17.501], [7.275, 8.101, 18.742], [7.414, 9.462, 17.271], [8.996, 5.586, 17.572], [10.456, 4.221, 17.082], [9.014, 5.905, 22.869], [0.266, 1.8, 22.439], [5.518, 9.718, 21.333], [3.465, 2.109, 16.634], [5.516, 5.909, 22.866], [1.989, 9.355, 19.236], [0.091, 1.555, 17.131], [1.844, 4.249, 19.229], [7.269, 0.332, 21.041], [5.516, 3.095, 22.813], [9.017, 3.092, 22.822], [2.016, 9.721, 21.33], [2.013, 8.348, 22.802], [0.266, 8.308, 20.849], [7.267, 7.054, 22.438], [0.266, 0.335, 21.044], [9.016, 4.464, 21.347], [7.276, 3.055, 20.86], [5.513, 8.349, 22.808], [1.982, 8.986, 15.667], [3.767, 8.309, 20.85], [2.015, 1.722, 18.69], [0.235, 2.865, 18.709], [2.169, 6.914, 18.683], [9.013, 1.719, 19.084], [5.742, 0.184, 17.335], [0.192, 9.534, 17.184], [7.271, 8.304, 20.852], [3.765, 5.581, 21.053], [3.676, 9.886, 17.342], [3.77, 0.335, 21.046], [5.516, 4.469, 21.344], [2.018, 3.094, 22.814], [7.06, 7.592, 14.505], [9.035, 6.987, 19.007], [8.988, 4.246, 19.184], [0.265, 7.056, 22.436], [7.277, 4.231, 17.187], [3.755, 8.272, 18.681], [9.015, 0.648, 22.86], [9.08, 9.498, 19.209], [7.268, 5.581, 21.052], [2.014, 4.468, 21.342], [3.768, 3.057, 20.856], [3.694, 3.363, 15.001], [4.382, 7.336, 16.718], [2.432, 5.437, 18.421], [8.967, 5.64, 15.422], [0.126, 7.062, 16.921], [5.279, 4.178, 15.711], [0.716, 6.067, 13.915], [0.233, 4.668, 15.183], [5.273, 0.516, 11.767], [3.646, 5.228, 12.259], [6.805, 3.592, 15.724], [5.617, 4.254, 19.169], [3.507, 4.44, 13.504], [1.503, 1.151, 14.921], [0.711, 8.358, 16.23], [8.07, 1.658, 14.0], [5.348, 10.177, 15.477], [7.807, 6.738, 15.468], [7.445, 2.76, 14.771]]}, "structure_after_r2SCAN": {"cell_angstrom": [10.5, 10.5, 28.0], "elements": "O O O O O Si Si O Si Si Si Si O O O O O O Si O O O Si O Si Si O Si Si O O O O O O Si O O O O Si O O O O Si Si Si O O O Si Si Si O O O O O O O Si O O O Si O O Si Si O O Hf Hf O Hf Hf O Hf O O O O O Hf O O O O Hf O O Hf Hf Hf Hf Hf O Hf O O Hf Hf O O O O O O O O Hf O O Hf O Hf O O O O O Hf O O Hf O O O O O Hf O O O O Hf O Hf O O O Hf O Ta O Be O O O O Ta O Be Be O O O Be Be O Be O", "tags": "1110001010101101001111000100110001011100111010110101001111011100011100002121211222111211111221211111222121112222222222212111111221222111211212221111111111111111111", "positions_angstrom": [[7.393, 0.425, 9.994], [1.072, 7.919, 9.675], [1.547, 10.241, 10.894], [3.056, 2.138, 5.253], [9.836, 2.84, 7.546], [6.588, 8.017, 8.503], [0.466, 9.094, 10.86], [6.633, 6.939, 7.299], [2.794, 8.229, 9.278], [5.746, 5.693, 6.811], [5.543, 4.086, 11.015], [9.728, 3.36, 5.992], [9.549, 9.506, 10.309], [10.106, 3.545, 13.928], [7.892, 8.933, 8.348], [2.953, 1.925, 11.226], [4.562, 0.267, 6.42], [6.863, 2.815, 7.486], [7.595, 6.322, 10.735], [0.517, 1.708, 12.302], [5.25, 3.131, 12.27], [6.552, 7.259, 9.906], [1.737, 2.535, 6.087], [1.404, 1.349, 7.163], [3.181, 6.99, 6.666], [0.124, 6.339, 9.831], [0.522, 5.616, 8.495], [4.098, 9.515, 7.287], [6.832, 8.042, 12.87], [3.766, 1.736, 13.774], [2.936, 9.624, 8.439], [5.341, 8.984, 8.176], [10.031, 4.957, 6.117], [9.219, 1.139, 14.297], [1.696, 6.51, 6.265], [1.444, 1.388, 11.032], [3.311, 8.964, 13.308], [3.553, 8.286, 10.66], [3.284, 7.019, 8.301], [5.412, 4.876, 8.172], [4.281, 1.818, 12.241], [0.66, 1.785, 9.635], [7.004, 4.832, 10.871], [1.871, 3.975, 6.855], [4.339, 5.142, 11.016], [6.883, 3.196, 5.891], [1.099, 6.702, 12.518], [0.019, 1.917, 13.857], [3.531, 8.483, 6.164], [0.723, 5.772, 11.208], [0.426, 2.668, 5.131], [3.824, 7.943, 12.229], [5.512, 3.273, 8.286], [0.095, 1.511, 8.118], [9.037, 6.439, 9.918], [0.505, 8.178, 12.166], [2.759, 6.637, 12.447], [1.641, 4.36, 15.5], [6.562, 4.777, 5.762], [7.58, 1.569, 12.363], [7.081, 9.439, 12.137], [8.534, 10.142, 9.183], [9.449, 0.382, 8.021], [4.343, 6.039, 6.086], [8.344, 2.953, 5.284], [6.828, 0.45, 11.583], [5.522, 2.951, 9.826], [7.858, 6.968, 12.172], [0.892, 5.282, 6.957], [4.426, 1.811, 6.044], [4.299, 2.592, 7.467], [5.72, 2.302, 5.196], [6.74, 1.943, 22.32], [1.385, 0.778, 16.724], [1.487, 0.799, 22.739], [-0.158, 8.286, 18.622], [3.239, 1.95, 22.319], [5.041, 9.623, 19.005], [8.491, 0.494, 17.516], [1.484, 6.053, 22.747], [-0.264, 3.203, 20.741], [8.487, 8.492, 22.689], [6.82, 6.921, 16.86], [5.013, 7.101, 18.799], [3.188, 3.08, 18.548], [4.991, 0.799, 22.743], [3.133, 4.943, 17.602], [5.323, 7.476, 12.496], [4.858, 1.925, 18.667], [6.695, 3.012, 18.632], [6.805, 1.652, 17.102], [-0.266, 5.728, 20.932], [3.234, 7.203, 22.317], [3.42, 9.0, 15.334], [8.487, 9.86, 21.21], [4.966, 5.717, 17.343], [6.766, 8.258, 18.612], [6.88, 9.654, 17.19], [8.466, 5.695, 17.445], [10.02, 4.422, 16.998], [8.484, 6.051, 22.75], [-0.264, 1.946, 22.32], [4.988, 9.864, 21.214], [3.125, 2.144, 16.613], [4.986, 6.055, 22.746], [1.458, 9.504, 19.118], [-0.416, 1.732, 17.003], [1.334, 4.398, 19.115], [6.739, 0.478, 20.922], [4.986, 3.241, 22.694], [8.487, 3.238, 22.702], [1.486, 9.866, 21.211], [1.483, 8.494, 22.683], [-0.264, 8.454, 20.73], [6.737, 7.2, 22.319], [-0.264, 0.481, 20.924], [8.486, 4.61, 21.228], [6.746, 3.2, 20.741], [4.983, 8.495, 22.689], [1.431, 9.369, 15.478], [3.237, 8.455, 20.731], [1.514, 1.891, 18.56], [-0.275, 3.027, 18.594], [1.662, 7.051, 18.579], [8.498, 1.875, 18.972], [5.185, 0.371, 17.269], [-0.332, 9.736, 17.089], [6.741, 8.45, 20.733], [3.236, 5.727, 20.934], [3.131, 10.015, 17.27], [3.24, 0.481, 20.927], [4.986, 4.615, 21.224], [1.488, 3.24, 22.694], [7.047, 7.998, 14.427], [8.536, 7.127, 18.838], [8.453, 4.386, 19.048], [-0.265, 7.202, 22.316], [6.732, 4.392, 17.031], [3.226, 8.41, 18.591], [8.485, 0.794, 22.74], [8.552, 9.641, 19.091], [6.738, 5.727, 20.933], [1.484, 4.613, 21.223], [3.238, 3.203, 20.737], [3.149, 3.244, 14.844], [3.839, 7.464, 16.554], [1.915, 5.578, 18.297], [8.578, 5.821, 15.318], [-0.278, 7.286, 16.747], [4.729, 4.12, 15.502], [0.516, 6.304, 13.916], [-0.116, 4.916, 15.117], [5.185, 0.603, 11.64], [3.398, 5.122, 12.185], [6.316, 3.659, 15.555], [5.108, 4.412, 19.04], [2.902, 4.195, 13.24], [1.313, 1.734, 14.854], [0.211, 8.631, 16.087], [7.877, 1.938, 13.835], [4.855, 10.274, 15.426], [7.497, 6.974, 15.39], [7.186, 2.946, 14.672]]}, "run_times": ["melt and quench of 2 cells with the learned potential PET-MAD, 64 runs (163 atoms): 3,108 to 7,064 s each on 4 vCPUs (AMD EPYC).", "r²SCAN relaxation, 128 runs (163 atoms): 104 to 1,560 s each on 16 vCPUs (AMD EPYC, Intel Xeon).", "HSE06 single point, 4 runs (163 atoms): 369 to 661 s each on 16 vCPUs (AMD EPYC, Intel Xeon)."]}